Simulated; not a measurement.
{"formula": "Sc3As2Te", "space_group": "I4/mmm", "property": "electron–phonon coupling and superconductivity", "method": {"name": "Harmonic phonons and their coupling to the electrons by linear response in r²SCAN, without spin–orbit coupling, and then the isotropic Eliashberg equations, with an assumed μ* of 0.13, the conventional value (arXiv:cond-mat/9604124), which we take at the phonons' root mean square energy", "program": "dft", "known_error": "In our tests on 39 superconductors it gave 0.3 to 5.5 times the measured transition temperature, and typically 1.3 times, on 20 its λ was typically 1.5 times the value inferred from experiment, and a few metals that hardly superconduct, or don't, got transitions of up to 12 K."}, "notes": ["The mesh of phonons stands for a supercell 12 Å wide. The electrons' smearing of 0.4 eV, with which the phonons were calculated, can hide a weak charge-density wave. For the sums over the Fermi surface, the phonons and their coupling were interpolated onto a much denser mesh.", "A transition temperature of zero means that none was found down to 0.1 K."], "caution": "Some of these results are doubtful; see the notes after them.", "values": {"electron_phonon_coupling_lambda": 0.23, "lambda_by_the_element_that_moves": {"Sc": 0.12, "As": 0.07, "Te": 0.04}, "three_lowest_branches_share_of_lambda_percent": 16, "most_strongly_coupled_share_of_the_zone_that_gives_half_of_lambda_percent": 42, "superconducting_temperature_K": 0.0, "superconducting_temperature_at_other_mu_star_K": {"0.10": 0, "0.16": 0}, "superconducting_temperature_anisotropic_K": 0.0, "sommerfeld_coefficient_with_phonon_enhancement_mJ_per_K2_per_mol_of_formula_units": 5.5, "states_of_both_spins_at_fermi_level_per_eV_per_atom": 0.31, "plasma_energy_eV": 3.9, "root_mean_square_fermi_speed_1e6_m_per_s": 0.64, "coupling_weighted_logarithmic_mean_phonon_energy_meV": 20, "coupling_weighted_root_mean_square_phonon_energy_meV": 22, "lambda_times_mean_square_phonon_energy_meV2": 110, "phonon_energy_below_which_half_of_lambda_lies_meV": 23, "highest_phonon_energy_meV": 34}, "structure": {"cell": {"a": 3.979, "c": 16.777}, "sites": [["Sc", "2a", 0, 0, 0], ["Sc", "4e", 0, 0, 0.3234], ["As", "4e", 0, 0, 0.1644], ["Te", "2b", 0, 0, 0.5]], "relaxed_in": "r²SCAN", "starting_structure": "a calculated one from the Alexandria database"}, "ground_state": {"method": "r²SCAN", "program": "dft", "energy_above_hull_meV_per_atom": 89, "magnetic_order": "none"}, "notes_on_the_results": {"notes": ["With an eighth of the points on the mesh for the Fermi surface, λ comes out 1% lower. The full mesh's density of states is within 3% of the converged one. The phonons' own mesh wasn't refined. The phonons were calculated directly at none of the wavevectors that would double the primitive cell, so an instability there could be missed.", "The remaining notes are on the crystal's structure and ground state.", "The crystal lies 89 meV per atom above another structure of this formula, one built by analogy with a form of Sc₃P₂Te, in space group P6_3/mmc."]}, "run_times": {"this_property": ["r²SCAN single point, 2 runs (6 atoms): 3 s (64 k-points) and 8 s (675 k-points) on 4 vCPUs (Intel Xeon 6975P-C).", "r²SCAN relaxation (6 atoms, 400 k-points, 2 steps): 8 s on 4 vCPUs (Intel Xeon Platinum 8375C).", "r²SCAN DFPT electron–phonon coupling with its ground state, Boltzmann resistivity and Eliashberg equations (6 atoms, 243 k-points, 9-point q-mesh, 4,608-point fine k- and q-mesh): 33 min on 16 vCPUs (Intel Xeon).", "Together these used 8.7 vCPU-hours."]}}